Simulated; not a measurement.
{"step": "Ti(CH3CH(CH2)O)(CH3CH(CH3)O)* → Ti(CH3CH(CH3)O)* + CH3CH(CH2)O*", "face": "C54-TiSi₂(131)", "about": "Part of a network of reactions for the thermal atomic layer deposition of TiSi2 on itself. The slab was cut from the crystal at rev-vdW-DF2's lattice (a = 4.805, b = 8.267, c = 8.541 Å), and is 7.5 Å thick, with its lowest 50% of atoms held and Si and Ti outermost. In rev-vdW-DF2 its surface energy is 10% above that of the lowest face that was tried, (111), at chemical potentials midway between those of the film's equilibria with its two neighbouring solids. In rev-vdW-DF2's tests of this slab with Cl, CO and an adatom, a finer k-mesh than the energies' moved an energy of adsorption by up to 0.01 eV (0.8%), a wider cell (where the site was the same) by 0.008 eV (0.5%), and more held layers by 0.01 eV (0.7%), where the percentages are of those energies' mean size. By rev-vdW-DF2's static energies this ending would take up more Si even at the film's Si-poor limit, so a lone fragment here binds to a face that would probably be partly covered. The film is taken to be this form of the crystal, though it may grow in another, or be amorphous.", "method": "Plane-wave PAW DFT in our DFT code. rev-vdW-DF2 made the structures and vibrations, from starts that learned potentials proposed, and r²SCAN+rVV10, optB88-vdW and RPBE are single points on those structures. optB88-vdW is close kin to rev-vdW-DF2, so their agreement shows little, and RPBE has no dispersion, so it binds large fragments too weakly. A star marks what is adsorbed. Each fragment is alone in its cell on a clean face, where a film that grows is crowded and rough. Energies are electronic, with no zero-point energy unless they say so. The slab is Ti24Si48, with its lowest 36 atoms held, in a cell of 1.11 nm² by 25 Å, with a dipole correction. Its k-mesh is 2×2 shifted for structures and 3×3 shifted for energies, which are extrapolated from a Gaussian smearing of 0.2 eV. Each energy had a search for lower electronic states. rev-vdW-DF2's also tested for a magnet, and the other methods have spin only where it found one. Wavenumbers are with the slab held still, so by the reduced mass the stretch of a bond to one of its atoms is too low, by up to about half where that atom is much the lighter. Reactants and products are each at their lowest found, and apart, from runs that aren't among those timed here. Atoms count as bonded within 1.22 times the sum of their covalent radii plus 0.1 Å, and hollows of different stacking aren't told apart.", "search": "The learned potential PET-MAD began 18 scans and 40 guesses with the bonds half made, and refined the lowest, which it also tried at 24 other places. Another learned potential climbed from 32 copies of the lowest tops. DFT tried 2 of the lowest paths, and a lower one may exist. Moves between sites and conformers are taken to be faster than the step. One calculator jumped between all these structures, which is the likely cause of any warning on its trajectory's energy.", "known_errors": ["Against 15 barriers of small molecules on Ru, Rh, Ir and NiAl, derived from measurements (three are those of functionals that match molecular beams, one of them RPBE), the mean absolute error was 0.41 eV (46% of the mean size) in rev-vdW-DF2, 0.50 (55%) in r²SCAN+rVV10, 0.35 (39%) in optB88-vdW and 0.16 (18%) in RPBE. On average rev-vdW-DF2 put the 7 from the gas 0.56 eV (77%) too low, the 5 splittings on the surface 0.29 eV (31%) too low and the 3 recombinations 0.28 eV (22%) too high. In rev-vdW-DF2, 29 differences between them of over 0.2 eV (0.87 on average) were 58% off, and 86% had the right sign. So rev-vdW-DF2 missed our pass mark (0.2 eV and 25%, with differences under 50% off and 85% right in sign). RPBE met it. Trends between faces are barely tested. No measured case had a halogen, a precursor or a large ligand, or was on Mo or a silicide.", "In all 26 whole reactions that were checked against tabulated enthalpies (of metal halides, carbonyls and RuO₄), all four methods put the way from the gaseous precursor to the film too far uphill, by a mean 1.6 to 1.9 eV a molecule (47% to 57% of the mean size). Their spread doesn't show this error, and how it's shared among the steps is unknown.", "A random 162 steps were searched again on PET-MAD alone, about three times as hard and from another seed. In rev-vdW-DF2 its top was over 0.1 eV lower (about 14% of a typical barrier) in 24, and that much higher in 11. Only 10 of the lower ones were converged saddles that lead to the products, and those were at most 0.5 eV lower.", "As a test of the program alone, VASP made r²SCAN+rVV10 single points on the same structures for 1099 steps of smaller fragments without spin. Its barriers differed from our DFT code's by a mean 0.004 eV (0.6% of their mean size), and by at most 0.03."], "outcome": "The top is a saddle that was converged on DFT's forces, with a negative curvature along its mode. DFT relaxations from its two sides gave the structures before and after it. Those could stop at 0.05 eV/Å, so either may be a shelf and no true minimum.", "top_above_the_reactants_eV": {"rev-vdW-DF2": 1.61, "r²SCAN+rVV10": 1.76, "optB88-vdW": 1.58, "RPBE": 1.64, "range": "0.18 eV, 11% of their mean size (0.18 eV without RPBE)"}, "reaction_energy_eV": {"rev-vdW-DF2": 0.86, "r²SCAN+rVV10": 0.93, "optB88-vdW": 0.93, "RPBE": 0.84, "range": "0.09 eV, 10% of their mean size (0.07 eV without RPBE)", "signs": "agree"}, "rates": {"about": "By transition-state theory, at kT/h over the highest in free energy of the top and the two sides, with no tunnelling, diffusion or count of equivalent paths. Where two fragments meet, a constant is per site, and is to be multiplied by both coverages. The adsorbate's atoms vibrate harmonically on a rigid slab, with imaginary modes and those under 50 cm⁻¹ raised to that, which understates the entropy of what is loosely bound.", "°C": [200, 300, 400], "forward": {"rev-vdW-DF2_zero_point_change_to_the_top_eV": -0.02, "rev-vdW-DF2_prefactor_over_the_top_at_300_°C_per_s": "6.1e+12", "log10_rate_constant_per_s": {"rev-vdW-DF2": [-4.2, -1.2, 0.9], "r²SCAN+rVV10": [-5.8, -2.5, -0.2], "optB88-vdW": [-3.9, -1.0, 1.1], "RPBE": [-4.6, -1.5, 0.6], "range": [1.9, 1.5, 1.3], "range_without_RPBE": [1.9, 1.5, 1.3]}}, "backward": {"rev-vdW-DF2_zero_point_change_to_the_top_eV": -0.01, "rev-vdW-DF2_prefactor_over_the_top_at_300_°C_per_s": "5.8e+12", "log10_rate_constant_per_s": {"rev-vdW-DF2": [4.8, 6.2, 7.2], "r²SCAN+rVV10": [4.0, 5.6, 6.7], "optB88-vdW": [5.9, 7.1, 8.0], "RPBE": [4.2, 5.7, 6.8], "range": [1.9, 1.5, 1.3], "range_without_RPBE": [1.9, 1.5, 1.3]}}}, "in_rev-vdW-DF2": {"apart": {"Ti(CH3CH(CH2)O)(CH3CH(CH3)O)*": "Ti to 3 Si and 2 Ti; C to 1 Si; O to 1 Ti (×2)", "Ti(CH3CH(CH3)O)*": "Ti to 4 Si and 2 Ti; O to 1 Ti", "CH3CH(CH2)O*": "C to 1 Si and 1 Ti; H to 1 Ti; O to 1 Ti"}, "along_the_path": {"before": {"eV_against_the_top_on_the_structures_mesh": -1.36, "parting_Ti1–O11_Å": 1.99, "bonded": "Ti to 3 Si and 2 Ti; C to 1 Si; O to 1 Ti (×2)"}, "top": {"eV_against_the_top_on_the_structures_mesh": 0.0, "parting_Ti1–O11_Å": 3.86, "bonded": "Ti to 3 Si and 2 Ti; C to 1 Si; O to 1 Ti (×2)"}, "after": {"eV_against_the_top_on_the_structures_mesh": -0.04, "parting_Ti1–O11_Å": 4.09, "bonded": "Ti to 3 Si and 2 Ti; C to 1 Si; O to 2 Ti; O to 1 Ti"}}, "at_the_top": {"bonds_to_the_slab_Å": {"Ti1–Si(s)": [2.46, 2.46, 2.64], "Ti1–Ti(s)": [2.69, 3.08], "C2–Si(s)": [1.95], "O11–Ti(s)": [1.88], "O22–Ti(s)": [2.07]}, "own_bonds_Å": {"C2–C5": 1.53, "C5–C7": 1.52, "C5–O11": 1.43, "C12–C16": 1.52, "C16–C18": 1.52, "Ti1–O22": 1.95, "C16–O22": 1.45}, "bader_charge_e": -0.77, "bader_charges_e": {"Ti1": 1.14, "C2": -0.6, "C5": 0.5, "C7": 0.03, "O11": -1.15, "C12": 0.02, "C16": 0.48, "C18": 0.01, "O22": -1.18}, "work_function_eV": {"clean": 4.38, "with_it": 3.31}, "d_band_centre_of_the_bonded_atoms_when_clean_eV": 0.95, "largest_move_of_a_slab_atom_Å": 0.32, "wavenumbers_cm-1": "96i 38 58 62 70 117 125 144 146 199 217 221 233 235 270 273 292 343 397 423 450 483 537 592 703 825 844 902 914 918 921 963 1015 1087 1092 1109 1118 1151 1155 1296 1308 1311 1320 1343 1349 1365 1382 1418 1423 1424 1434 1435 1446 2862 2874 2899 2916 2925 2936 2988 2993 2995 3004 3009 3017 3020", "structure_Å": "Ti1 0.00 0.00 1.28; C2 1.24 -3.83 2.06; H3 1.95 -4.60 2.42; H4 1.55 -2.87 2.51; C5 -0.21 -4.16 2.42; H6 -0.32 -5.26 2.49; C7 -0.66 -3.54 3.74; H8 -0.58 -2.44 3.67; H9 -1.71 -3.79 3.95; H10 -0.03 -3.89 4.57; O11 -1.07 -3.71 1.38; C12 3.59 0.29 3.60; H13 3.94 0.51 4.62; H14 4.32 0.70 2.88; H15 3.56 -0.80 3.47; C16 2.22 0.90 3.37; H17 1.51 0.50 4.12; C18 2.22 2.42 3.46; H19 1.22 2.83 3.28; H20 2.90 2.84 2.70; H21 2.56 2.75 4.46; O22 1.71 0.50 2.08; Si(s) 0.86 -1.26 -0.65; Si(s) -2.05 0.10 -0.38; Si(s) -0.38 2.10 0.07; Ti(s) -1.40 -2.45 0.02; Ti(s) 2.28 0.82 0.11; Si(s) 1.45 -3.58 0.14"}}, "run_times": ["a search for a fragment's poses with the learned potential PET-MAD (94 atoms): 1,138 s on 16 vCPUs (Intel Xeon).", "a search for a step's saddles with the learned potential PET-MAD (94 atoms): 776 s on 16 vCPUs (Intel Xeon).", "rev-vdW-DF2 search for a saddle and its ends in our DFT code, with the learned potential PET-MAD choosing the steps, 2 runs (94 atoms): 621 to 656 s each on 16 vCPUs (AMD EPYC, Intel Xeon).", "rev-vdW-DF2 relaxation of a slab in our DFT code (72 atoms): 31 s on 16 vCPUs (AMD EPYC).", "rev-vdW-DF2 single point on a slab in our DFT code, with a search for lower electronic states, 3 runs (72 to 94 atoms): 14 to 344 s each on 16 vCPUs (AMD EPYC, Intel Xeon).", "r²SCAN+rVV10 single point on a slab in our DFT code, with a search for lower electronic states, 2 runs (72 to 94 atoms): 104 to 188 s each on 16 vCPUs (AMD EPYC, Intel Xeon).", "optB88-vdW single point on a slab in our DFT code, with a search for lower electronic states, 2 runs (72 to 94 atoms): 31 to 40 s each on 16 vCPUs (AMD EPYC).", "RPBE single point on a slab in our DFT code, with a search for lower electronic states, 2 runs (72 to 94 atoms): 40 to 78 s each on 16 vCPUs (Intel Xeon).", "searches for saddles and their ends with a learned potential, and not DFT (94 atoms): 45 s on one shared H100.", "rev-vdW-DF2 force constants of an adsorbate by finite differences in our DFT code, 4 runs (94 atoms): 647 to 1,577 s each on 16 vCPUs (AMD EPYC, Intel Xeon)."]}